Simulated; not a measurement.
{"material": "amorphous Sb₁₈Ge₅S₅₈Te₁₉", "nominal_atomic_percent": {"Ge": 5.0, "S": 58.0, "Sb": 18.0, "Te": 19.0}, "how_its_cells_were_made": "A learned potential (a NEP) cooled 6 melts of about 100 atoms (starting temperature 1200 K) at 0.7 K/ps, under 0.3 GPa, and another, PET-MAD, annealed them. VASP, in r²SCAN+rVV10 without spin, then relaxed each glass's atoms and volume at 0 K. The melts were cooled under a load, which was chosen to bring six trial glasses near their measured densities. So fast a quench leaves more disorder than a real glass has, and the composition may really crystallise or unmix.", "cell": "Number 3 of 6. One cell's values scatter about the glass's.", "atoms_in_the_cell": {"Ge": 5, "S": 58, "Sb": 18, "Te": 19}, "structure": {"method": "A learned potential's quench, last relaxed in r²SCAN+rVV10 by our DFT code.", "cubic_cell_side_angstrom": 14.237, "positions_angstrom": {"Ge": [[12.82, 6.19, 0.77], [10.73, 13.57, 9.27], [9.54, 4.41, 10.0], [0.77, 13.77, 13.39], [0.18, 11.7, 3.0]], "S": [[12.35, 7.93, 9.95], [3.59, 6.61, 6.81], [8.37, 3.93, 5.66], [4.04, 10.18, 5.69], [8.88, 1.64, 0.09], [2.56, 0.76, 13.8], [5.38, 11.7, 3.04], [14.1, 14.01, 11.39], [1.81, 10.26, 2.54], [13.81, 7.35, 2.39], [1.9, 0.2, 5.78], [4.07, 0.8, 2.96], [0.62, 6.01, 8.48], [2.58, 8.02, 12.92], [12.02, 11.74, 9.08], [7.43, 0.58, 4.69], [2.61, 3.87, 1.79], [3.15, 5.18, 11.05], [0.5, 13.91, 2.38], [5.05, 2.0, 6.15], [9.41, 13.87, 7.53], [8.41, 2.59, 9.45], [13.5, 14.22, 0.77], [5.02, 9.8, 0.08], [6.23, 8.14, 0.12], [3.59, 11.24, 10.32], [1.33, 11.62, 13.39], [13.58, 2.71, 4.43], [9.6, 9.49, 0.13], [7.66, 5.31, 14.14], [12.72, 7.27, 13.1], [10.15, 6.89, 4.44], [10.45, 1.46, 3.54], [12.2, 10.96, 12.68], [10.39, 9.24, 7.06], [12.69, 10.85, 1.92], [8.16, 6.22, 10.14], [7.36, 11.57, 5.89], [2.51, 3.24, 7.82], [8.42, 10.58, 13.15], [10.66, 5.82, 1.18], [11.14, 4.6, 8.56], [9.65, 13.12, 11.15], [5.91, 3.56, 3.07], [2.48, 6.7, 0.16], [0.6, 3.15, 10.55], [12.07, 11.88, 5.32], [7.03, 7.77, 6.43], [13.62, 4.5, 11.49], [11.82, 1.26, 9.34], [13.56, 4.06, 0.81], [14.1, 11.73, 5.21], [5.45, 2.47, 14.02], [10.3, 4.08, 12.13], [8.69, 13.0, 1.89], [14.2, 8.91, 6.68], [9.56, 10.23, 3.55], [5.76, 13.41, 14.17]], "Sb": [[6.18, 9.79, 4.53], [12.81, 7.13, 7.68], [0.11, 3.43, 8.13], [10.5, 10.82, 10.91], [7.68, 3.19, 12.85], [3.4, 13.38, 1.29], [4.95, 4.61, 1.1], [9.78, 6.31, 13.16], [5.14, 13.99, 5.11], [6.79, 11.43, 1.04], [0.16, 9.31, 0.93], [2.75, 2.54, 5.49], [4.06, 8.86, 7.75], [11.53, 9.46, 4.79], [14.11, 11.52, 11.27], [6.94, 0.99, 1.44], [10.2, 2.18, 7.63], [0.13, 6.84, 10.89]], "Te": [[12.42, 0.9, 5.52], [5.07, 3.77, 10.53], [6.24, 5.56, 8.79], [12.22, 4.72, 4.74], [9.75, 3.68, 3.72], [5.73, 10.56, 11.38], [9.32, 7.09, 6.61], [1.45, 4.23, 13.97], [2.32, 6.8, 4.8], [6.44, 5.57, 4.42], [8.84, 12.83, 4.36], [1.44, 9.81, 8.35], [3.75, 13.58, 9.91], [6.3, 13.7, 8.65], [4.32, 7.34, 11.22], [8.02, 8.71, 1.9], [0.21, 0.34, 7.51], [7.0, 11.08, 8.89], [4.47, 7.23, 3.07]]}}, "density": {"method": "The volume that VASP's r²SCAN+rVV10 gave after the learned potential's quench.", "known_error": "It was about 4% under the measured density in 32 chalcogenide glasses and films.", "g_per_cm3": 3.94}, "thermal_conductivity": {"method": "Calculated by the harmonic theory of Allen and Feldman, in r²SCAN+rVV10 without spin, by our plane-wave PAW DFT code. That relaxed the cell's atoms again at its volume, to 0.003 eV/Å, and found its force constants by perturbation theory, at 300 eV and Γ. They were interpolated to 4×4×4 wavevectors. The long-ranged forces of the Born charges are left out in this cell, where the filled and empty levels at that k-point, which may be a defect's, lie within 0.5 eV, and the levels there are smeared by 0.05 eV. A mode's diffusivity sums its couplings to the others by the heat flux, and we gave that sum's delta function a Gaussian's standard deviation of 0.46 meV, which is four spacings of the lower half of the modes. The modes have Bose–Einstein statistics, and the structure is frozen at every temperature. Anharmonicity, the long free paths of sound waves, any electrons' heat and a film's interfaces are left out.", "known_error": "It usually reads low, and it failed its check on changes. For about 35 chalcogenide glasses and films at room temperature, it gave a median of about 0.75 of the measured value, and 0.6 to 1.15 for eight in ten. Most bulk selenides read about 0.7, as did Ge₂Sb₂Te₅, the best-measured film, while one laboratory's films and two Te-rich glasses mostly read high. It followed the changes among bulk Ge–Ga–Se glasses, but among like tellurides it did worse than assuming none. Other temperatures are unchecked, and many such glasses soften or crystallise below 600 K.", "at_300_k_w_per_m_k": 0.147, "along_x_y_and_z_at_300_k_w_per_m_k": [0.16, 0.148, 0.134], "by_temperature_w_per_m_k": {"100 K": 0.127, "150 K": 0.138, "200 K": 0.143, "250 K": 0.145, "300 K": 0.147, "400 K": 0.149, "500 K": 0.149, "600 K": 0.15}}, "run_times": ["r²SCAN+rVV10 relaxation, perturbation theory and Allen–Feldman sums in our DFT code (100 atoms): 598 s on 16 vCPUs (AMD EPYC)."]}